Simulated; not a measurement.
{"series": "Core levels after adsorption of Ti(OMe)4 on Si(100)", "what_changes": "how the surface is ended", "about": "These values are gathered from the members' own records, and the series may have further members that aren't given here. A pair of members is compared in the methods that have both. The methods disagree on it if two put it in opposite orders, each by more than any stated margin, and it's otherwise too close to tell if one is within that margin. Signs are counted likewise. A percentage is null where the mean size is within the margin. Agreement between methods doesn't show that they're right.", "quantities": [{"quantity": "Ti 2p3/2 binding energy from the clean face's vacuum level, in eV", "methods_and_checks": ["Plane-wave PAW DFT in VASP 6.6.1, as the difference of total energies with and without a core hole, corrected on a surface for the hole's periodic images. Each functional takes the same structure, which r²SCAN+rVV10 in our DFT code relaxed, mostly from a learned potential's proposal. Each element's binding energies are tied to one measured line, so the functionals' agreement on their size shows little, and it's their changes between members that test them. The runs have a frozen core, and on our test molecules r²SCAN's 2p shifts of Al, Si, P and S were on average 6 to 7% larger than all-electron PySCF's, by up to 0.6 eV, and some metals' were off by as large a share or more. A small shift whose initial- and final-state parts nearly cancel can be off by a larger one. A member with unlike atoms of an element gives the sort that its note names. Unless the quantity names an element, that atom can be of another element from one member to the next, as the one that binds comes first. Outside metals each face has its own zero, its vacuum level, so a change of binding energy between faces includes that of their potentials, and spectra wouldn't show it as it stands. Members can differ in their site and coverage, and their own records have the known errors."], "members": [{"member": "bare Si(100), with buckled dimers (p(2×2))", "note": "2p3/2 of Ti in Ti(OMe)4, bonded to 4 O, and to 2 Si of the surface; its own record has a doubt; its sort is unchecked against measurements. Its energy was slow to settle, probably as electrons drifted into a level that the hole pulls down, so every functional's value may include some or all of that transfer.", "HSE06": 461.88, "PBEsol": 461.55}, {"member": "Si(100)-(2×1), with one OH and one H on each dimer, and every OH on the same side of the row", "note": "2p3/2 of Ti in Ti(OMe)4, bonded to 4 O, and to O of the surface; its own record has a doubt; its sort is unchecked against measurements. Its energy was slow to settle, probably as electrons drifted into a level that the hole pulls down, so every functional's value may include some or all of that transfer. Its values, but for PBEsol's, are from a second start, which stops sooner, with less transfer of electrons, and where a transfer is real the first may be the better.", "HSE06": 462.0, "PBEsol": 461.45}]}, {"quantity": "shift from free Ti(OMe)4's Ti bonded to 4 O, in eV", "methods_and_checks": ["Plane-wave PAW DFT in VASP 6.6.1, as the difference of total energies with and without a core hole, corrected on a surface for the hole's periodic images. Each functional takes the same structure, which r²SCAN+rVV10 in our DFT code relaxed, mostly from a learned potential's proposal. Each element's binding energies are tied to one measured line, so the functionals' agreement on their size shows little, and it's their changes between members that test them. The runs have a frozen core, and on our test molecules r²SCAN's 2p shifts of Al, Si, P and S were on average 6 to 7% larger than all-electron PySCF's, by up to 0.6 eV, and some metals' were off by as large a share or more. A small shift whose initial- and final-state parts nearly cancel can be off by a larger one. A member with unlike atoms of an element gives the sort that its note names. Unless the quantity names an element, that atom can be of another element from one member to the next, as the one that binds comes first. Outside metals each face has its own zero, its vacuum level, so a change of binding energy between faces includes that of their potentials, and spectra wouldn't show it as it stands. Members can differ in their site and coverage, and their own records have the known errors."], "members": [{"member": "bare Si(100), with buckled dimers (p(2×2))", "note": "2p3/2 of Ti in Ti(OMe)4, bonded to 4 O, and to 2 Si of the surface; counted from free Ti(OMe)4's Ti bonded to 4 O; its own record has a doubt; its sort is unchecked against measurements. Its energy was slow to settle, probably as electrons drifted into a level that the hole pulls down, so every functional's value may include some or all of that transfer.", "HSE06": -0.95, "PBEsol": -0.76}, {"member": "Si(100)-(2×1), with one OH and one H on each dimer, and every OH on the same side of the row", "note": "2p3/2 of Ti in Ti(OMe)4, bonded to 4 O, and to O of the surface; counted from free Ti(OMe)4's Ti bonded to 4 O; its own record has a doubt; its sort is unchecked against measurements. Its energy was slow to settle, probably as electrons drifted into a level that the hole pulls down, so every functional's value may include some or all of that transfer. Its values, but for PBEsol's, are from a second start, which stops sooner, with less transfer of electrons, and where a transfer is real the first may be the better.", "HSE06": -0.82, "PBEsol": -0.86}]}, {"quantity": "O 1s binding energy from the clean face's vacuum level, in eV", "methods_and_checks": ["Plane-wave PAW DFT in VASP 6.6.1, as the difference of total energies with and without a core hole, corrected on a surface for the hole's periodic images. Each functional takes the same structure, which r²SCAN+rVV10 in our DFT code relaxed, mostly from a learned potential's proposal. Each element's binding energies are tied to one measured line, so the functionals' agreement on their size shows little, and it's their changes between members that test them. The runs have a frozen core, and on our test molecules r²SCAN's 2p shifts of Al, Si, P and S were on average 6 to 7% larger than all-electron PySCF's, by up to 0.6 eV, and some metals' were off by as large a share or more. A small shift whose initial- and final-state parts nearly cancel can be off by a larger one. A member with unlike atoms of an element gives the sort that its note names. Unless the quantity names an element, that atom can be of another element from one member to the next, as the one that binds comes first. Outside metals each face has its own zero, its vacuum level, so a change of binding energy between faces includes that of their potentials, and spectra wouldn't show it as it stands. Members can differ in their site and coverage, and their own records have the known errors."], "members": [{"member": "bare Si(100), with buckled dimers (p(2×2))", "note": "1s of O in Ti(OMe)4, bonded to C and Ti, and to Si of the surface; its sort is unchecked against measurements", "r²SCAN": 537.95, "HSE06": 537.94, "PBEsol": 537.94}, {"member": "Si(100)-(2×1), with one OH and one H on each dimer, and every OH on the same side of the row", "note": "1s of O in Ti(OMe)4, bonded to C and Ti; its sort is unchecked against measurements", "r²SCAN": 535.69, "HSE06": 535.68, "PBEsol": 535.75}], "agreement": {"margin": 0.1, "all methods": {"on_each_member's_sign": {"agree": 2, "disagree": 0}, "on_each_pair's_order": {"agree": 1, "disagree": 0}}, "HSE06 against r²SCAN": {"on_each_member's_sign": {"agree": 2, "disagree": 0}, "on_each_pair's_order": {"agree": 1, "disagree": 0}, "mean_difference": -0.01, "mean_absolute_difference_as_percent_of_the_mean_size": 0.0, "mean_absolute_difference_in_changes_between_members_as_percent_of_their_mean_size": 0.0}, "PBEsol against r²SCAN": {"on_each_member's_sign": {"agree": 2, "disagree": 0}, "on_each_pair's_order": {"agree": 1, "disagree": 0}, "mean_difference": 0.025, "mean_absolute_difference_as_percent_of_the_mean_size": 0.0, "mean_absolute_difference_in_changes_between_members_as_percent_of_their_mean_size": 3.1}}}, {"quantity": "shift from free Ti(OMe)4's O bonded to C and Ti, in eV", "methods_and_checks": ["Plane-wave PAW DFT in VASP 6.6.1, as the difference of total energies with and without a core hole, corrected on a surface for the hole's periodic images. Each functional takes the same structure, which r²SCAN+rVV10 in our DFT code relaxed, mostly from a learned potential's proposal. Each element's binding energies are tied to one measured line, so the functionals' agreement on their size shows little, and it's their changes between members that test them. The runs have a frozen core, and on our test molecules r²SCAN's 2p shifts of Al, Si, P and S were on average 6 to 7% larger than all-electron PySCF's, by up to 0.6 eV, and some metals' were off by as large a share or more. A small shift whose initial- and final-state parts nearly cancel can be off by a larger one. A member with unlike atoms of an element gives the sort that its note names. Unless the quantity names an element, that atom can be of another element from one member to the next, as the one that binds comes first. Outside metals each face has its own zero, its vacuum level, so a change of binding energy between faces includes that of their potentials, and spectra wouldn't show it as it stands. Members can differ in their site and coverage, and their own records have the known errors."], "members": [{"member": "bare Si(100), with buckled dimers (p(2×2))", "note": "1s of O in Ti(OMe)4, bonded to C and Ti, and to Si of the surface; counted from free Ti(OMe)4's O bonded to C and Ti; its sort is unchecked against measurements", "r²SCAN": 1.06, "HSE06": 1.02, "PBEsol": 0.94}, {"member": "Si(100)-(2×1), with one OH and one H on each dimer, and every OH on the same side of the row", "note": "1s of O in Ti(OMe)4, bonded to C and Ti; counted from free Ti(OMe)4's O bonded to C and Ti; its sort is unchecked against measurements", "r²SCAN": -1.21, "HSE06": -1.23, "PBEsol": -1.25}], "agreement": {"margin": 0.1, "all methods": {"on_each_member's_sign": {"agree": 2, "disagree": 0}, "on_each_pair's_order": {"agree": 1, "disagree": 0}}, "HSE06 against r²SCAN": {"on_each_member's_sign": {"agree": 2, "disagree": 0}, "on_each_pair's_order": {"agree": 1, "disagree": 0}, "mean_difference": -0.03, "mean_absolute_difference_as_percent_of_the_mean_size": 2.6, "mean_absolute_difference_in_changes_between_members_as_percent_of_their_mean_size": 0.9}, "PBEsol against r²SCAN": {"on_each_member's_sign": {"agree": 2, "disagree": 0}, "on_each_pair's_order": {"agree": 1, "disagree": 0}, "mean_difference": -0.08, "mean_absolute_difference_as_percent_of_the_mean_size": 7.0, "mean_absolute_difference_in_changes_between_members_as_percent_of_their_mean_size": 3.5}}}, {"quantity": "C 1s binding energy from the clean face's vacuum level, in eV", "methods_and_checks": ["Plane-wave PAW DFT in VASP 6.6.1, as the difference of total energies with and without a core hole, corrected on a surface for the hole's periodic images. Each functional takes the same structure, which r²SCAN+rVV10 in our DFT code relaxed, mostly from a learned potential's proposal. Each element's binding energies are tied to one measured line, so the functionals' agreement on their size shows little, and it's their changes between members that test them. The runs have a frozen core, and on our test molecules r²SCAN's 2p shifts of Al, Si, P and S were on average 6 to 7% larger than all-electron PySCF's, by up to 0.6 eV, and some metals' were off by as large a share or more. A small shift whose initial- and final-state parts nearly cancel can be off by a larger one. A member with unlike atoms of an element gives the sort that its note names. Unless the quantity names an element, that atom can be of another element from one member to the next, as the one that binds comes first. Outside metals each face has its own zero, its vacuum level, so a change of binding energy between faces includes that of their potentials, and spectra wouldn't show it as it stands. Members can differ in their site and coverage, and their own records have the known errors."], "members": [{"member": "bare Si(100), with buckled dimers (p(2×2))", "note": "1s of C in Ti(OMe)4, bonded to 3 H and O; its own record has a doubt; its sort is unchecked against measurements. Its energy was slow to settle, probably as electrons drifted into a level that the hole pulls down, so every functional's value may include some or all of that transfer.", "HSE06": 291.91, "PBEsol": 291.75}, {"member": "Si(100)-(2×1), with one OH and one H on each dimer, and every OH on the same side of the row", "note": "1s of C in Ti(OMe)4, bonded to 3 H and O; its sort is unchecked against measurements", "r²SCAN": 291.09, "HSE06": 291.11, "PBEsol": 291.01}]}, {"quantity": "shift from free Ti(OMe)4's C bonded to 3 H and O, in eV", "methods_and_checks": ["Plane-wave PAW DFT in VASP 6.6.1, as the difference of total energies with and without a core hole, corrected on a surface for the hole's periodic images. Each functional takes the same structure, which r²SCAN+rVV10 in our DFT code relaxed, mostly from a learned potential's proposal. Each element's binding energies are tied to one measured line, so the functionals' agreement on their size shows little, and it's their changes between members that test them. The runs have a frozen core, and on our test molecules r²SCAN's 2p shifts of Al, Si, P and S were on average 6 to 7% larger than all-electron PySCF's, by up to 0.6 eV, and some metals' were off by as large a share or more. A small shift whose initial- and final-state parts nearly cancel can be off by a larger one. A member with unlike atoms of an element gives the sort that its note names. Unless the quantity names an element, that atom can be of another element from one member to the next, as the one that binds comes first. Outside metals each face has its own zero, its vacuum level, so a change of binding energy between faces includes that of their potentials, and spectra wouldn't show it as it stands. Members can differ in their site and coverage, and their own records have the known errors."], "members": [{"member": "bare Si(100), with buckled dimers (p(2×2))", "note": "1s of C in Ti(OMe)4, bonded to 3 H and O; counted from free Ti(OMe)4's C bonded to 3 H and O; its own record has a doubt; its sort is unchecked against measurements. Its energy was slow to settle, probably as electrons drifted into a level that the hole pulls down, so every functional's value may include some or all of that transfer.", "HSE06": -0.08, "PBEsol": -0.15}, {"member": "Si(100)-(2×1), with one OH and one H on each dimer, and every OH on the same side of the row", "note": "1s of C in Ti(OMe)4, bonded to 3 H and O; counted from free Ti(OMe)4's C bonded to 3 H and O; its sort is unchecked against measurements", "r²SCAN": -0.87, "HSE06": -0.89, "PBEsol": -0.88}]}]}